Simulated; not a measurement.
{"formula": "Ho2Ni3B6", "space_group": "Cmmm", "property": "relaxed structure and formation energy", "method": {"name": "r²SCAN", "program": "our DFT code", "known_error": "On magnetic metals in our tests, it missed measured formation enthalpies by 0.08 eV per atom and volumes by 2% on average. Its competing phases and elements may have used one too. Put on one zero, their energies agreed within 0.13 meV per atom in nine of ten, but about one magnetic run in fifty ended in another state."}, "notes": ["A learned potential took the relaxation's first steps, and DFT finished it. No distortion of lower symmetry was looked for, except any that an order of spins or orbitals brings, so the crystal may be unstable against one.", "The hull is built from a list of measured and predicted phases of these elements, in the same method. Most of those were relaxed by a learned potential and then loosely by DFT, which in a few left the potential's cell as it was.", "The states at the Fermi level are averaged over about 0.1 eV.", "A label such as Ni1 counts that element's sites, in the structure's order.", "Our list of phases has no other structure of this formula, so none was compared.", "Ho is calculated as trivalent, with its 4f electrons held in the core, so their moment and levels are left out. Its PAW file is pslibrary's, regenerated with an added f projector that was set by agreement with VASP.", "Holding 4f in the core leaves false steps in formation energy from one lanthanide to the next. The energy above the hull mostly cancels these steps. A frozen 4f shell overstates the lanthanides' contraction. In our r²SCAN tests against measured cells, insulators' volumes were typically 2% too large with Pr or Nd and 1 to 2% too small with Dy to Tm, against 0.5% too large with Y, La or Lu."], "caution": "Some of these results are doubtful; see the notes after them.", "structure": {"cell": {"a": 7.673, "b": 8.605, "c": 3.444}, "sites": [["Ho", "4i", 0, 0.2248, 0], ["Ni", "2c", 0.5, 0, 0.5], ["Ni", "4g", 0.2735, 0, 0], ["B", "4h", 0.113, 0, 0.5], ["B", "8q", 0.2341, 0.3507, 0.5]], "relaxed_in": "r²SCAN", "before_relaxation": {"source": "a calculated one from the Materials Project", "space_group": "Cmmm", "cell": {"a": 7.667, "b": 8.605, "c": 3.447}, "sites": [["Ho", "4i", 0, 0.2247, 0], ["Ni", "2c", 0.5, 0, 0.5], ["Ni", "4g", 0.2735, 0, 0], ["B", "4h", 0.1132, 0, 0.5], ["B", "8q", 0.2339, 0.3504, 0.5]]}}, "values": {"formation_energy_eV_per_atom": -0.638, "energy_above_hull_meV_per_atom": 0, "band_gap_eV": 0.0, "states_at_fermi_level_per_eV_per_atom": 0.32, "unenhanced_sommerfeld_coefficient_mJ_per_K2_per_mol_of_atoms": 0.76, "density_g_per_cm3": 8.34, "volume_Å3_per_atom": 10.34, "magnetic_order_without_4f_moments": "ferromagnetic", "kind_of_order_is_decided_in_this_method": true, "net_moment_without_4f_moments_μB_per_formula_unit": 0.54, "dimensions_of_bonding": 3, "is_polar": false, "nearest_neighbours_Å": {"B–B": 1.73, "Ni–B": 2.12, "Ho–B": 2.71}, "neighbours": {"Ho": "12 B (4 at 2.71, 4 at 2.73 and 4 at 2.75 Å), 6 Ni (2 at 2.85, 2 at 2.93 and 2 at 2.94 Å) and 2 Ho at 3.44 Å", "Ni1": "4 B at 2.21 Å, 4 Ni at 2.45 Å and 4 Ho at 2.93 Å [2 more B at 2.97 Å]", "Ni2": "6 B (2 at 2.12 and 4 at 2.15 Å), 2 Ni at 2.45 Å and 4 Ho (2 at 2.85 and 2 at 2.94 Å)", "B1": "3 B (1 at 1.73 and 2 at 1.74 Å), 2 Ni at 2.12 Å and 4 Ho at 2.73 Å", "B2": "2 B at 1.74 and 1.75 Å (130° apart), 3 Ni (2 at 2.15 and 1 at 2.21 Å) and 4 Ho (2 at 2.71 and 2 at 2.75 Å)"}, "lowest_mixture_of_other_formulas": [{"formula": "HoNiB4", "space_group": "I4/mmm", "share_of_atoms": 0.545, "formation_energy_eV_per_atom": -0.646, "structure_is_from": "the Materials Project"}, {"formula": "HoNi2B2", "space_group": "C2/c", "share_of_atoms": 0.455, "formation_energy_eV_per_atom": -0.617, "structure_is_from": "the Materials Project"}], "energy_above_that_mixture_meV_per_atom": -5}, "notes_on_the_results": {"notes": ["The formation energy is relative to hcp Ho (taken without spin, though weak 5d moments would lower it by about 20 meV per atom), ferromagnetic fcc Ni and α-rhombohedral B.", "The relaxed crystal is itself among the listed phases, one from the Materials Project, and the Materials Project or the COD lists a sample in its space group.", "DFT often gives a metal weak moments, outside its 4f shells, that the real one lacks, so this one's may not be real."]}, "run_times": {"relaxation_and_ground_state": ["The learned potential PET-OMat, first guess at the structure, which DFT may not use (11 atoms): 11 s on 4 vCPUs (AMD EPYC).", "Our DFT code, r²SCAN single point, 8 runs (11 atoms): from 8 s (288 k-points, light settings) to 17 s (784 k-points) on 4 vCPUs (AMD EPYC), summing to 1.7 min.", "Our DFT code, r²SCAN single point, 10 runs (spin-polarised): from 13 s (11 atoms, 784 k-points) to 61 s (44 atoms, 72 k-points, light settings) on 16 vCPUs (AMD EPYC), summing to 3.6 min.", "Our DFT code, r²SCAN relaxation, 3 runs (11 atoms): from 13 s (784 k-points, 5 steps) to 16 s (350 k-points, spin-polarised, 5 steps) on 16 vCPUs (AMD EPYC), summing to 43 s.", "Our DFT code, r²SCAN single point with band energies (11 atoms, 768 k-points, bands at 322 k-points, spin-polarised): 19 s on 16 vCPUs (AMD EPYC).", "Together these used 82 vCPU-minutes."]}}